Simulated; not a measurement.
{"formula": "ReB4", "space_group": "P6_3/mmc", "property": "the elastic constants, and the bulk, shear and Young's moduli, in HSE06+D3", "method": {"name": "small strains in HSE06, starting from the crystal as relaxed in HSE06+D3", "program": "dft", "run_in": "HSE06+D3", "as_run": ["The DFT code strained the relaxed crystal in HSE06+D3. Its stresses are corrected for a coarse k-mesh by runs of r²SCAN+rVV10. r²SCAN+rVV10 has next to no gap there, so a second coarse mesh checks that correction."], "in_general": "The crystal is relaxed in HSE06, with D3 dispersion if its ground state is in HSE06+D3 or has layers, chains or molecules, and strained slightly along each independent direction, in its magnetic order. Each cell's atoms are relaxed on a coarse k-mesh, and r²SCAN's change of stress on a fine one corrects for that, except in magnetic, correlated or nearly gapless insulators. The moduli are Hill's means at 0 K. The DFT code relaxes the crystal and each strained cell's atoms, and gives the stresses. Our own scripts combine them and fit the constants.", "caveats": ["Those differ slightly, which adds to the error of any difference between the runs, and can by itself fail a check."]}, "notes": ["The DFT code strained the relaxed crystal in HSE06+D3. Its stresses are corrected for a coarse k-mesh by runs of r²SCAN+rVV10. r²SCAN+rVV10 has next to no gap there, so a second coarse mesh checks that correction."], "structure": {"cell": {"a": 2.885, "c": 10.713}, "sites": [["Re", "2c", "1/3", "2/3", 0.25], ["B", "4f", "1/3", "2/3", 0.0417], ["B", "4f", "1/3", "2/3", 0.6155]], "relaxed_in": "HSE06+D3", "starting_structure": "a guess, made by putting its elements into the structure of WB4 from the Open Quantum Materials Database"}, "values": {"bulk_modulus_in_HSE06+D3_in_GPa": 351, "shear_modulus_in_HSE06+D3_in_GPa": 270, "Young's_modulus_in_HSE06+D3_in_GPa": 645}, "notes_on_the_results": {"notes": ["Elastic constants in GPa (atoms relaxed under strains of about 2%, x along a and y in the plane of a and b): C₁₁ = 661, C₁₂ = 144, C₁₃ = 122, C₃₃ = 1147, C₄₄ = 222.", "A polycrystal, by Hill's mean: bulk modulus 351 GPa, shear modulus 270 GPa, Young's modulus 645 GPa, Poisson's ratio 0.19.", "With 300 k-points on the coarse mesh in place of 243, the bulk and shear moduli are 351 and 269 GPa, and single strains' stiffnesses move by up to 1%.", "Held at HSE06+D3's lattice and not its own, and with its atoms relaxed, r²SCAN+rVV10 gives a bulk modulus of 368 GPa and a shear modulus of 263 GPa."], "on_the_method": {"caveats": ["With 300 k-points on the coarse mesh in place of 243, the bulk and shear moduli are 351 and 269 GPa, and single strains' stiffnesses move by up to 1%."]}}, "run_times": {"this_calculation": ["r²SCAN+rVV10 relaxation in a fixed cell for the elastic constants, 5 runs (10 atoms, 2,400 k-points): from 8 s (4 steps) to 29 s (5 steps) on 16 vCPUs (AMD EPYC), summing to 80 s.", "HSE06+D3 relaxation in a fixed cell for the elastic constants, 4 runs (10 atoms, 243 k-points): from 28 s (4 steps) to 2.3 min (5 steps) on 16 vCPUs, summing to 5.4 min.", "r²SCAN+rVV10 single point for the elastic constants, 8 runs (10 atoms): from 4 s (243 k-points) to 6 s (300 k-points) on 4 vCPUs (AMD EPYC), summing to 42 s.", "r²SCAN+rVV10 single point for the elastic constants, 3 runs (10 atoms, 2,400 k-points): 3 to 8 s each on 16 vCPUs (AMD EPYC), summing to 18 s.", "r²SCAN+rVV10 single point for the elastic constants (10 atoms, 2,400 k-points): 8 s on 4 vCPUs (AMD EPYC).", "HSE06+D3 single point for the elastic constants, 4 runs (10 atoms, 300 k-points): 15 to 36 s each on 16 vCPUs (AMD EPYC), summing to 96 s.", "Together these used 2.4 vCPU-hours."]}}